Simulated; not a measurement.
{"formula": "TaNbV2O6", "space_group": "R3", "property": "Bader charges", "method": {"name": "r²SCAN+U (U = 1 eV on V), with Bader's analysis of the density", "program": "our DFT code", "known_error": "In our tests on over 100 crystals, our DFT code's and VASP's mean charges of an element differed by 0.01 e in the median, and by about 0.3 e at most, in perchlorates, where our DFT code's match a calculation with all the electrons."}, "notes": ["A Bader charge is not an oxidation state: in a salt it's usually smaller, and in an alloy it also counts how the atoms share the space.", "Our own script averages the atoms' charges, and gives any maximum of the density on a bond between two like atoms of a non-metal or metalloid to those atoms.", "The values leave out spin–orbit coupling.", "The remaining notes are on the crystal's structure and ground state.", "r²SCAN+U can choose the wrong magnetic order, or give one to a crystal that really has none."], "caution": "The crystal's structure or ground state is in some doubt; see the notes after the results.", "values": {"mean_charges_e": {"Ta": 2.85, "Nb": 2.09, "V": 1.57, "O": -1.35}, "mean_basin_volumes_Å3": {"Ta": 9.3, "Nb": 11.8, "V": 9.4, "O": 12.2}}, "structure": {"cell": {"a": 5.176, "c": 14.615}, "sites": [["Ta", "3a", 0, 0, 0], ["Nb", "3a", 0, 0, 0.4988], ["V", "3a", 0, 0, 0.3107], ["V", "3a", 0, 0, 0.8094], ["O", "9b", 0.0199, 0.3349, 0.069], ["O", "9b", 0.0344, 0.6759, 0.5749]], "relaxed_in": "r²SCAN+U (U = 1 eV on V)", "starting_structure": "a calculated one from the Alexandria database"}, "ground_state": {"method": "r²SCAN+U", "program": "our DFT code", "energy_above_hull_meV_per_atom": 92, "magnetic_order": "antiferromagnetic"}, "notes_on_the_results": {"notes": ["The remaining notes are on the crystal's structure and ground state.", "In its magnetic order, a distortion strains the crystal by up to 1.5% and shifts atoms by up to 0.05 Å, which is averaged out in the structure that is given.", "The crystal has moments on Nb, which has no U, and in our tests on such compounds the gap in r²SCAN+U was typically a third of HSE06's."]}, "run_times": {"this_property": ["Our DFT code, r²SCAN+U single point with Bader charges (20 atoms, 256 k-points, spin-polarised): 99 s on 16 vCPUs (AMD EPYC)."]}}